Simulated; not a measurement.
{"formula": "CaLaMgNbO6", "space_group": "Cm", "property": "band gap under pressure", "method": {"name": "r²SCAN, from cells of slightly less and more volume with the shape and atoms relaxed, at 0 K", "program": "dft", "known_error": "In our tests of r²SCAN on nine mostly stiff crystals without moments, the gap's dE/d ln V was on average 1.0 eV from the measured one and its dE/dP 7 meV per GPa, though a soft crystal's error per GPa can be many times that."}, "notes": ["The remaining notes are on the crystal's structure and ground state.", "In a wide-gap oxide of Ti, V, Nb, Ta, Mo or W, the gap in r²SCAN is typically 0 to 15% below the measured edge of absorption, by our tests."], "caution": "Some of these results are doubtful; see the notes after them.", "values": {"gap_slope_with_pressure_meV_per_GPa": null, "gap_slope_with_log_volume_eV": null, "least_direct_gap_slope_with_log_volume_eV": -1.82, "hydrostatic_bulk_modulus_GPa": 149}, "structure": {"cell": {"a": 9.667, "b": 5.579, "c": 5.591, "beta": 125.25}, "sites": [["Ca", "2a", 0, 0, 0], ["La", "2a", 0.4983, 0, 0.4675], ["Mg", "2a", 0.7498, 0, 0.2305], ["Nb", "2a", 0.248, 0, 0.7293], ["O", "2a", 0.0082, 0, 0.5885], ["O", "2a", 0.4931, 0, 0.8812], ["O", "4b", 0.1979, 0.2443, 0.4315], ["O", "4b", 0.3032, 0.2488, 0.0255]], "relaxed_in": "r²SCAN", "starting_structure": "a calculated one from the Alexandria database"}, "ground_state": {"method": "r²SCAN", "program": "dft", "energy_above_hull_meV_per_atom": 6, "band_gap_eV": 4.14, "magnetic_order": "none"}, "notes_on_the_results": {"notes": ["With 2% less and more volume (steps of 0.02 in ln V), and the shape and atoms relaxed, the pressure changes by +3.13 and −2.84 GPa, which is a bulk modulus of 149 GPa. Each 1% of volume changes a by 0.37%, b by 0.35% and c by 0.23%, and the angles too.", "The r²SCAN gap changes by +23 meV when squeezed and by −32 meV when stretched. Those make no single slope, as the bottom of the conduction bands moves to another k-point when stretched. The squeezed side alone gives a dE/d ln V of −1.16 eV and the stretched side −1.59, and neither counts as a result.", "The least direct gap changes by +36 meV when squeezed and by −36 meV when stretched, so its dE/d ln V is −1.82 eV and its dE/dP is 12.2 meV per GPa."]}, "run_times": {"this_property": ["r²SCAN relaxation in a fixed cell, 7 runs (10 atoms, 300 k-points): from 10 s (2 steps) to 24 s (4 steps) on 16 vCPUs (AMD EPYC), summing to 2.0 min.", "r²SCAN single point with band energies, 3 runs (10 atoms, 4×4×4 k-mesh): from 13 s (bands at 66 k-points) to 16 s (bands at 73 k-points) on 4 vCPUs (AMD EPYC), summing to 43 s.", "Together these used 35 vCPU-minutes."]}}